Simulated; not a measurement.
{"formula": "CaTi2O5", "space_group": "Pmmn", "property": "Seebeck coefficient against doping and temperature", "of": {"carriers": "electrons"}, "method": {"name": "Boltzmann equation at a constant relaxation time, on r²SCAN's bands with spin–orbit coupling", "program": "The DFT code and BoltzTraP2 26.3.1", "known_error": "In our only tests with gaps over 1 eV in r²SCAN, on three oxides and TiCoSb, whose gaps reach 2.2 eV, it fell short of all 14 measured coefficients, typically by a third. Our checks add no k-points between the lines that a note describes, so a value can occasionally be off by several times what they show, above all where many bands cross near an edge, as in a supercell."}, "notes": ["Each mass is that of one parabolic band with as many electrons and the same conductivity or Seebeck coefficient.", "While one sign of carrier conducts, the coefficient depends on how the relaxation time changes with energy, and not on its length. The second set of values has scattering in proportion to the density of states, which in doped crystals missed measurements by more, nearly always falling short, and sometimes had the wrong sign.", "The highest power factor is sought among the dopings of 10¹⁷ to 10²¹ per cm³ that give the coefficient the carriers' own sign, and leave the Fermi level within 0.5 eV of the gap.", "Doping only moves the Fermi level in the static crystal's bands, which is crude at 10²¹ per cm³. Phonon drag and polarons are left out, and whether the crystal can be so doped or so heated isn't calculated.", "The remaining notes are on the crystal's structure and ground state.", "In a wide-gap oxide of Ti, V, Nb, Ta, Mo or W, the gap in r²SCAN is typically 0 to 15% below the measured edge of absorption, by our tests."], "caution": "Some of these results are doubtful; see the notes after them.", "structure": {"origin_choice": 2, "cell": {"a": 3.607, "b": 11.599, "c": 4.902}, "sites": [["Ca", "2a", 0.25, 0.25, 0.1376], ["Ti", "4e", 0.25, 0.5982, 0.394], ["O", "2b", 0.25, 0.75, 0.54], ["O", "4e", 0.25, 0.0757, 0.4676], ["O", "4e", 0.25, 0.6271, 0.0525]], "relaxed_in": "r²SCAN", "starting_structure": "a calculated one from the Materials Project"}, "values": {"net_doping_per_cm3": [1e+18, 1e+19, 1e+20, 1e+21], "seebeck_coefficient_microvolt_per_K": {"300 K": [-595, -398, -209, -55], "600 K": [-676, -478, -281, -98], "900 K": [-715, -517, -319, -127]}, "seebeck_coefficient_with_scattering_by_density_of_states_microvolt_per_K": {"300 K": [-542, -345, -164, -47], "600 K": [-640, -442, -249, -81], "900 K": [-686, -488, -292, -105]}, "seebeck_coefficient_by_axis_microvolt_per_K": {"a": {"300 K": [-597, -400, -211, -56], "600 K": [-678, -480, -284, -100], "900 K": [-719, -520, -323, -131]}, "b": {"300 K": [-596, -398, -209, -54], "600 K": [-675, -477, -280, null], "900 K": [-713, -514, -316, null]}, "c": {"300 K": [-541, -343, -148, 2], "600 K": [-602, -403, -205, -23], "900 K": [-637, -439, -240, -47]}}, "conductivity_over_relaxation_time_1e18_per_ohm_m_s": {"300 K": [0.021, 0.21, 2.1, 18], "600 K": [0.019, 0.19, 1.9, 17], "900 K": [0.018, 0.18, 1.8, 16]}, "conductivity_over_relaxation_time_by_axis_1e18_per_ohm_m_s": {"a": {"300 K": [0.035, 0.35, 3.4, 31], "600 K": [0.033, 0.32, 3.2, 30], "900 K": [0.031, 0.3, 3.0, 28]}, "b": {"300 K": [0.027, 0.27, 2.6, 23], "600 K": [0.025, 0.25, 2.5, null], "900 K": [0.023, 0.23, 2.3, null]}, "c": {"300 K": [0.0016, 0.016, 0.14, 0.35], "600 K": [0.00089, 0.0088, 0.079, 0.32], "900 K": [0.00057, 0.0057, 0.053, 0.27]}}, "fermi_level_above_the_conduction_band_bottom_eV": {"300 K": [-0.11, -0.05, 0.02, 0.16], "600 K": [-0.28, -0.16, -0.04, 0.15], "900 K": [-0.47, -0.29, -0.11, 0.13]}, "conductivity_mass_in_electron_masses": {"300 K": [1.3, 1.3, 1.4, 1.5], "600 K": [1.5, 1.5, 1.5, 1.6], "900 K": [1.6, 1.6, 1.6, 1.7]}, "seebeck_mass_in_electron_masses": {"300 K": [2.2, 2.2, 2.2, 1.9], "600 K": [2.1, 2.1, 2.0, 1.7], "900 K": [1.9, 1.9, 1.8, 1.6]}, "highest_power_factor_over_relaxation_time_1e10_W_per_m_K2_s": {"300 K": 10, "600 K": 21, "900 K": 29}, "doping_at_that_power_factor_per_cm3": {"300 K": 2e+20, "600 K": 4e+20, "900 K": 6e+20}, "seebeck_coefficient_at_that_power_factor_microvolt_per_K": {"300 K": -144, "600 K": -168, "900 K": -174}, "gap_of_these_bands_eV": 3.53}, "ground_state": {"method": "r²SCAN", "program": "dft", "energy_above_hull_meV_per_atom": 24, "magnetic_order": "none"}, "notes_on_the_results": {"notes": ["The bands have a gap of 3.53 eV, against a gap of 3.53 eV without spin–orbit coupling.", "Within 0.3 eV of their bottom, the conduction bands have minima at Γ (one valley).", "The sums count the calculated bands' states within 1.2 eV of the band edges, with BoltzTraP2's limit on the Fermi function's argument (fd._FD_XMAX) set to 60. For the second set, our script finds the mean squared velocity at each energy in bins of 0.005 meV, on up to eight randomly shifted k-meshes.", "BoltzTraP2 interpolated the bands from 580 k-points that symmetry leaves distinct, and misses further points near the edges by about 1 meV. The crystal's lattice planes lie up to 11.6 Å apart, so each k-point near a band edge was put on a line of 12 across the zone, at right angles to those planes. As a check, the sums were repeated with lines of half as many, and with a Fourier series that is smoother from one line to the next, each time with other random shifts. That changes the given tables of Seebeck coefficients and conductivities by 5% or less, with a coefficient's size taken as at least 86 μV/K and at most 500. Any that it changes by over 5%, or doesn't give, is null, as is an axis's coefficient wherever its conductivity is. So is any mass or power factor that rests on one, or itself changes by over 10%, or whose best doping isn't settled.", "The values without an axis are for grains of all orientations side by side. It can conduct under 5% as well along c as it does at best, so the coefficient there is of little use.", "The remaining notes are on the crystal's structure and ground state.", "The crystal lies 24 meV per atom above another structure of this formula, one built by analogy with a form of CaGe₂O₅, in space group Pbam."]}, "run_times": {"this_property": ["r²SCAN+SOC single point with band energies, 3 runs (16 atoms, 48 k-points): from 25 s (bands at 36 k-points) to 64 s (bands at 131 k-points) on 16 vCPUs (Intel Xeon), summing to 2.1 min.", "r²SCAN+SOC single point with band energies, 2 runs (16 atoms, 48 k-points): 49 s (bands at 197 k-points) and 2.0 min (bands at 198 k-points) on 16 vCPUs (Intel Xeon).", "BoltzTraP2, band interpolation and Boltzmann transport, 3 runs (16 atoms, 18 bands): from 29 s to 34 s (both of those: 580 irreducible k-points) on 4 vCPUs (AMD EPYC), summing to 93 s.", "BoltzTraP2, band interpolation and search for valleys (16 atoms, 18 bands, 191 irreducible k-points): 4 s on 4 vCPUs (AMD EPYC).", "Together these used 86 vCPU-minutes."]}}